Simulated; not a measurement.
{"formula": "Ti4Nb3Bi", "space_group": "P4/mmm", "property": "magnetic ground state among collinear orders", "method": {"name": "r²SCAN", "program": "dft", "known_error": "On metals with no moment on V to Ni or in an f shell in our tests, it told rightly whether a magnet has a net moment or is an antiferromagnet in 4 of 7, gave moments to 7 of 18 that have no magnetic order, and made weak magnets' moments several times too large. Its competing phases and elements may have used any of our builds. Put on one zero, their energies agreed within 0.13 meV per atom in nine of ten, but about one magnetic run in fifty ended in another state."}, "notes": ["The moments are spins alone, and a site's is that within a sphere whose radius is about 0.4 of its atom's shortest bond.", "The values with spin–orbit coupling rest on a further run, with no atom moved and the spins started along c. All the others leave it out.", "r²SCAN can give a metal moments that are too large, or that the real one lacks, and can choose the wrong order."], "caution": "Some of these results are doubtful; see the notes after them.", "values": {"magnetic_order": "antiferromagnetic", "kind_of_order_is_decided_in_this_method": true, "net_moment_μB_per_formula_unit": 0.0, "site_moments_μB": {"Ti": [0.88, -0.88]}, "with_spin_orbit": {"sizes_of_spin_moments_μB": {"Ti": 0.89}}, "without_it_on_the_same_k_points": {"sizes_of_spin_moments_μB": {"Ti": 0.89}}, "list_of_orders": [{"order": "the ground state's order (spins opposed in all of the Ti–Ti pairs at 3.06 Å)", "energy_meV_per_magnetic_atom": -19.8}, {"order": "no moments", "energy_meV_per_magnetic_atom": 0}]}, "structure": {"cell": {"a": 4.731, "c": 6.556}, "sites": [["Ti", "4i", 0, 0.5, 0.2349], ["Nb", "1a", 0, 0, 0], ["Nb", "1b", 0, 0, 0.5], ["Nb", "1c", 0.5, 0.5, 0], ["Bi", "1d", 0.5, 0.5, 0.5]], "relaxed_in": "r²SCAN", "starting_structure": "a calculated one from the Alexandria database"}, "ground_state": {"method": "r²SCAN", "program": "dft", "energy_above_hull_meV_per_atom": 55}, "notes_on_the_results": {"notes": ["By their coarse meshes of k-points, the list's energies can be several meV off.", "Spins are opposed in all of the Ti–Ti pairs at 3.08 Å and in all at 3.35 Å. The spins form alternating (101) layers, 1.9 Å apart.", "This is the lowest state found from 11 collinear starts. The list's distances and energies, per Ti, are from rougher runs with fewer k-points, on the structure relaxed from parallel spins. With the two compared states relaxed and with the full k-points, this state lies 31 meV per Ti below the state without moments."]}}